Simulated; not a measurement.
{"formula": "Fr2CuCl5", "space_group": "I4mm", "property": "orbital make-up of the electronic states", "method": {"name": "r²SCAN+rVV10, with Löwdin's projections of the states", "program": "our DFT code", "known_error": "In our tests on 61 crystals, our DFT code and VASP agreed within 0.05 eV on a centre and 1 point on a share nine times in ten, but another choice of orbitals often changes a share by 10 to 60% of itself, and typically moves a centre by 0.1 eV, or by 0.3 for an early metal's d and 0.7 for a metal's p."}, "notes": ["Our DFT code projects the states on free atoms' orbitals, made orthogonal by Löwdin's method, and our own script averages over energy, so counts and shares are approximate.", "A shell's centre is the mean energy of the middle 80% of its filled states, over all its element's atoms, and its marks are the means around their 10% and 90% points. Its count includes its share of the bonds, so a formally empty shell has one too.", "Energies are from the valence-band top, and states are counted down to −12 eV, or −17 for Cl 3p. A shell may have gaps between its marks, so its centre is a mean and needn't be a level. Weight in a distant band can pull a mark far out, and the centre too.", "The shares of the highest filled and the lowest empty state are means over any states that are degenerate with them. Those within 0.3 eV can differ, since a flatter band nearby can outweigh that state.", "The rest of the states lies in shells that aren't named, such as most elements' outer s, or in no orbital, as between the atoms. Most metals' empty p shells aren't projected on, so their neighbours' counts and shares take in part of that weight.", "The values leave out spin–orbit coupling.", "The remaining notes are on the crystal's structure and ground state.", "Nearly all the compounds of Fr from which the hull is built are copies of like elements' compounds, so a missing competing phase is likelier than usual.", "r²SCAN binds monovalent Cu in halides too weakly against divalent Cu and the metal, by 0.3 to 0.5 eV for each Cu atom in our tests against measurement. So it makes the real CuCl, CuBr and CuI unstable, and halides with less Cu too stable."], "caution": "The crystal's structure or ground state is in some doubt; see the notes after the results.", "structure": {"cell": {"a": 7.157, "c": 10.221}, "sites": [["Fr", "4b", 0, 0.5, 0], ["Cu", "2a", 0, 0, 0.2258], ["Cl", "2a", 0, 0, 0.9706], ["Cl", "8c", 0.2168, 0.2168, 0.2525]], "relaxed_in": "r²SCAN+rVV10", "starting_structure": "a guess, made by putting other elements into another crystal's structure, with its cell estimated from like compounds, by learned potentials and a fit to DFT's volumes"}, "values": {"filled_shells": {"Cu 3d": {"electrons_per_atom": 9.3, "centre_eV": -3.01, "lower_mark_eV": -4.4, "upper_mark_eV": -1.1}, "Cl 3p": {"electrons_per_atom": 5.5, "centre_eV": -1.87, "lower_mark_eV": -4.2, "upper_mark_eV": -0.5}}, "shares_within_0.3_eV_of_the_valence_band_top_percent": {"Cl 3p": 81, "Cu 3d": 17, "the rest": 2}, "shares_within_0.3_eV_of_the_conduction_band_bottom_percent": {"Cl 3p": 69, "Cu 3d": 29, "the rest": 2}, "shares_of_the_highest_filled_state_percent": {"Cl 3p": 82, "Cu 3d": 17, "the rest": 2}, "shares_of_the_lowest_empty_state_percent": {"Cl 3p": 70, "Cu 3d": 28, "the rest": 2}}, "ground_state": {"method": "r²SCAN+rVV10", "program": "our DFT code", "energy_above_hull_meV_per_atom": 40, "magnetic_order": "none"}, "notes_on_the_results": {"notes": ["The remaining notes are on the crystal's structure and ground state.", "In r²SCAN+rVV10, a gap as narrow as this crystal's is often half the real one, or less."]}, "run_times": {"this_property": ["Our DFT code, r²SCAN+rVV10 single point with density of states (8 atoms, 6×6×6 k-mesh, 11×11×11 k-mesh for the density of states): 53 s on 16 vCPUs (Intel Xeon)."]}}